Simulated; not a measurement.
{"formula": "C15H11BrN2O", "space_group": "P-1", "property": "effective masses", "method": {"name": "r²SCAN+rVV10 without spin–orbit coupling or phonons, as the bare bands' conductivity masses, averaged over each edge's carriers at 300 K", "program": "The DFT code and BoltzTraP2 26.3.1"}, "notes": ["A carrier's mass is the harmonic mean over directions.", "The distance to the next band is the least at one k-point, among the states within 0.1 eV of the edge.", "Coordinates of k are in the reciprocal axes of the conventional cell.", "The remaining notes are on the crystal's structure and ground state.", "In a crystal of molecules, the gap in r²SCAN+rVV10 was typically 35 to 45% narrower than by G₀W₀ in our tests."], "structure": {"cell": {"a": 7.925, "b": 8.29, "c": 9.816, "alpha": 89.22, "beta": 85.55, "gamma": 77.98}, "sites": [["C", "2i", 0.0348, 0.1984, 0.4766], ["C", "2i", 0.0337, 0.5836, 0.1875], ["C", "2i", 0.0653, 0.2485, 0.6041], ["C", "2i", 0.0607, 0.6344, 0.3231], ["C", "2i", 0.1213, 0.7336, 0.5802], ["C", "2i", 0.1376, 0.0346, 0.1328], ["C", "2i", 0.2183, 0.5649, 0.3796], ["C", "2i", 0.2465, 0.6168, 0.5102], ["C", "2i", 0.2809, 0.9238, 0.0498], ["C", "2i", 0.3163, 0.4044, 0.1902], ["C", "2i", 0.3138, 0.9552, 0.9116], ["C", "2i", 0.3881, 0.7905, 0.1091], ["C", "2i", 0.4458, 0.8524, 0.8342], ["C", "2i", 0.4497, 0.2854, 0.1093], ["C", "2i", 0.4798, 0.311, 0.9688], ["H", "2i", 0.0535, 0.1183, 0.0682], ["H", "2i", 0.1313, 0.1058, 0.4214], ["H", "2i", 0.1448, 0.7738, 0.6805], ["H", "2i", 0.1462, 0.4223, 0.034], ["H", "2i", 0.0599, 0.9631, 0.1957], ["H", "2i", 0.1859, 0.1991, 0.6491], ["H", "2i", 0.1908, 0.109, 0.2028], ["H", "2i", 0.2388, 0.0638, 0.8656], ["H", "2i", 0.3676, 0.5656, 0.5541], ["H", "2i", 0.3687, 0.7666, 0.2174], ["H", "2i", 0.3996, 0.4144, 0.9204], ["O", "2i", 0.0963, 0.3604, 0.8747], ["N", "2i", 0.1659, 0.4649, 0.129], ["N", "2i", 0.3461, 0.4512, 0.31], ["Br", "2i", 0.4886, 0.9186, 0.651]], "relaxed_in": "r²SCAN+rVV10", "starting_structure": "a measured one from the Crystallography Open Database"}, "values": {"electron_mass_mₑ": 4.1, "electron_masses_by_direction_mₑ": {"at 19° from [1−1−1]": 2.2, "at 15° from b": 5.8, "at 28° from a": 8.8}, "electron_density_of_states_mass_mₑ": 4.2, "effective_density_of_conduction_states_at_300_K_per_cm3": 2.2e+20, "conduction_bottom_at": "zone-boundary point k = (0, 0, 0.5)", "distance_to_the_next_conduction_band_eV": 0.04, "hole_mass_mₑ": 6.0, "hole_masses_by_direction_mₑ": {"at 19° from the normal to the ac plane": 2.6, "at 20° from [11−1]": 13, "at 12° from [101]": 22}, "hole_density_of_states_mass_mₑ": 6.8, "effective_density_of_valence_states_at_300_K_per_cm3": 4.4e+20, "valence_top_at": "zone-boundary point k = (0, 0.5, −0.5)", "distance_to_the_next_valence_band_eV": 0.04}, "ground_state": {"method": "r²SCAN+rVV10", "program": "dft", "energy_above_hull_meV_per_atom": 223, "magnetic_order": "none"}, "notes_on_the_results": {"notes": ["The remaining notes are on the crystal's structure and ground state.", "Its volume ends 7% smaller than in the measured structure from which it began. The calculation leaves out thermal and zero-point expansion."], "on_the_method": {"known_error": "We have no test on crystals of molecules or on bands as narrow as its electrons' and holes', whose masses depend strongly on the functional, and whose real carriers often hop as small polarons."}}, "run_times": {"this_property": ["r²SCAN+rVV10 single point with band energies, 5 runs (60 atoms, 18 k-points): from 20 s (bands at 46 k-points) to 61 s (bands at 320 k-points) on 16 vCPUs (AMD EPYC), summing to 3.3 min.", "BoltzTraP2, band interpolation and Boltzmann transport (60 atoms, 7 bands, 564 irreducible k-points): 5 s on 4 vCPUs (AMD EPYC).", "Together these used 53 vCPU-minutes."]}}